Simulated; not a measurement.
{"formula": "Nb7V", "space_group": "I4/mmm", "property": "orbital make-up of the electronic states", "method": {"name": "r²SCAN, with Löwdin's projections of the states", "program": "our DFT code", "known_error": "In our tests on 61 crystals, our DFT code and VASP agreed within 0.05 eV on a centre and 1 point on a share nine times in ten, but another choice of orbitals often changes a share by 10 to 60% of itself, and typically moves a centre by 0.1 eV, or by 0.3 for an early metal's d and 0.7 for a metal's p."}, "notes": ["Our DFT code projects the states on free atoms' orbitals, made orthogonal by Löwdin's method, and our own script averages over energy, so counts and shares are approximate.", "A shell's centre is the mean energy of the middle 80% of its filled states, over all its element's atoms, and its marks are the means around their 10% and 90% points. Its count includes its share of the bonds, so a formally empty shell has one too.", "Energies are from the Fermi level, and states are counted down to −17 eV. A shell may have gaps between its marks, so its centre is a mean and needn't be a level. Weight in a distant band can pull a mark far out, and the centre too.", "Densities of states are of both spins, and are converged to about 5%, except beside narrow peaks and in dips. Those at the Fermi level are averaged over about 0.1 eV, so beside a steep edge they take in its tail.", "The rest of the states lies in shells that aren't named, such as most elements' outer s, or in no orbital, as between the atoms. Most metals' empty p shells aren't projected on, so their neighbours' counts and shares take in part of that weight.", "The remaining notes are on the crystal's structure and ground state.", "r²SCAN can give a metal moments that are too large, or that the real one lacks, and can choose the wrong order."], "caution": "The crystal's structure or ground state is in some doubt; see the notes after the results.", "structure": {"cell": {"a": 4.638, "c": 13.101}, "sites": [["Nb", "2a", 0, 0, 0], ["Nb", "4e", 0, 0, 0.2502], ["Nb", "8g", 0, 0.5, 0.1233], ["V", "2b", 0, 0, 0.5]], "relaxed_in": "r²SCAN", "starting_structure": "a calculated one from the Alexandria database"}, "values": {"filled_shells": {"Nb 4d": {"electrons_per_atom": 4.3, "centre_eV": -1.71, "lower_mark_eV": -3.3, "upper_mark_eV": -0.3}, "V 3d": {"electrons_per_atom": 3.8, "centre_eV": -1.38, "lower_mark_eV": -2.8, "upper_mark_eV": -0.3}}, "states_at_the_fermi_level_per_eV_per_atom": 1.25, "mean_states_per_eV_per_atom_in_ranges_from_the_fermi_level": {"−1.5 to 0 eV": 1.46, "−0.3 to 0 eV": 1.36, "0 to 0.3 eV": 1.13, "0 to 1.5 eV": 0.7}, "shares_at_the_fermi_level_percent": {"Nb 4d": 74, "V 3d": 11, "the rest": 15}, "states_at_the_fermi_level_per_eV_per_atom_of_its_element": {"Nb 4d": 1.06, "V 3d": 1.14}}, "ground_state": {"method": "r²SCAN", "program": "our DFT code", "energy_above_hull_meV_per_atom": 31, "magnetic_order": "antiferromagnetic"}, "notes_on_the_results": {"notes": ["Within 1.5 eV of the Fermi level the density of states, per eV and atom and averaged over about 0.1 eV, is highest (1.78) at the lower end of that range. Within 1.5 eV of the Fermi level it is lowest (0.49) at +1.00 eV.", "The remaining notes are on the crystal's structure and ground state.", "In its magnetic order, a distortion strains the crystal by up to 0.3%, which is averaged out in the structure that is given."]}, "run_times": {"this_property": ["Our DFT code, r²SCAN single point with density of states (16 atoms, 256 k-points, 1,800-point k-mesh for the density of states, spin-polarised): 8.8 min on 16 vCPUs (AMD EPYC)."]}}